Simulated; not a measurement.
{"material": "amorphous Sb₅₇Se₄₃", "family": "selector and phase-change alloys", "design": {"base": "Sb", "second": "Se", "second_percent": 43, "third": null, "third_percent": 0, "fourth": null, "fourth_percent": 0}, "nominal_atomic_percent": {"Sb": 57.0, "Se": 43.0}, "method": "A learned potential (a NEP) cooled 6 melts of about 100 atoms (starting temperature 1200 K) at 0.7 to 2.1 K/ps, under 0.3 GPa, and another, PET-MAD, annealed them. r²SCAN+rVV10 then relaxed each glass's atoms and volume at 0 K. The melts were cooled under a load, which was chosen to bring six trial glasses near their measured densities. So fast a quench leaves more disorder than a real glass has, and the composition may really crystallise or unmix. VASP then calculated the cells in r²SCAN+rVV10 at one k-point, without spin. A learned potential proposes how the ions follow a strain or a field, and directions in which it slides are pinned. That can leave one cell's modulus a fifth too high. The moduli are Voigt's averages, an upper bound. Neighbours are counted within 0.4 Å of the sum of their covalent radii but not across four-membered rings, and their means are over the atoms. The mean bond length averages each kind of bond's median. The formation energy is from the elements' crystals and molecules, with no correction. The electrons' responses are plain r²SCAN's. The spectrum is of independent electrons on a finer mesh, with the empty bands raised by HSE06's shift. Tauc's line is fitted where α is 100,000 to 400,000 per cm. The index is at 1550 nm, from that spectrum alone. The index leaves out the defects' absorption, below the Tauc gap or under 0.25 eV in r²SCAN. A nearly gapless cell's index can be a fifth from the others'.", "check_against_measurements": {"summary": "Against measurements on chalcogenide films and glasses, this method's mean error, and its root-mean-square error in a change, were: density 3% low and 4% (32 cases, and 1 with no value); Young's modulus 14% low and 20% (32 cases); index 7% high and 11% (18 cases); dielectric constant κ 4% high and 24% (8 cases, and 2 with no value); Tauc gap 22% low and 29% (27 cases). Over amorphous materials of all sorts, they were 1% high and 2% for 50 bond lengths, and 1% high and 13% for 53 coordination numbers. Between like materials the Tauc gap did no better than predicting no change. There were too few cases to judge dielectric constant κ. No formation energy or thermal conductivity was compared.", "properties": {"density": {"bar": "met", "least_change_taken_as_resolved": "10%"}, "Young's modulus": {"bar": "missed, with an error in a change of 20%, against a bar of 13% and 44% for predicting no change", "least_change_taken_as_resolved": "22%"}, "refractive index": {"bar": "missed, with an error in a change of 11%, against a bar of 3.5% and 22% for predicting no change", "least_change_taken_as_resolved": "13%"}, "mean bond length": {"bar": "missed, with an error in a change of 2.7% among films, against a bar of 2% and 22% for predicting no change", "least_change_taken_as_resolved": "4%"}, "mean coordination number": {"bar": "missed, with an error in a change of 13% (15% among films), against a bar of 10% and 69% for predicting no change", "least_change_taken_as_resolved": "17%"}}, "failed": {"Tauc gap, between like materials": "an error in a change of 29%, against a bar of 9% and 24% for predicting no change"}}, "remarks": ["Tauc's line is fitted to the cells' mean r²SCAN spectrum of independent electrons, raised by that much, where α is 100,000 to 400,000 cm⁻¹."], "density_g_per_cm3": {"mean": 5.586, "standard_error": 0.034, "cells": 6}, "youngs_modulus_gpa": {"mean": 24.597, "standard_error": 0.954, "cells": 5}, "refractive_index": {"mean": 4.447, "standard_error": 0.171, "cells": 4}, "tauc_gap_ev": {"mean": 0.718, "standard_error": 0.059, "cells": 4}, "mean_coordination": {"mean": 2.737, "standard_error": 0.018, "cells": 6}, "mean_bond_length_angstrom": {"mean": 2.739, "standard_error": 0.003, "cells": 6}, "formation_energy_ev_per_atom": {"mean": -0.084, "standard_error": 0.002, "cells": 6}, "neighbours": {"Sb": {"Sb": {"number": 1.561, "median_distance_angstrom": 2.922}, "Se": {"number": 1.62, "median_distance_angstrom": 2.651}}, "Se": {"Sb": {"number": 2.147, "median_distance_angstrom": 2.651}}}, "spectrum": {"note": "Near and below the gap it includes the defect states that so fast a quench leaves.", "photon_energy_ev": [0.2, 0.7, 1.2, 1.7, 2.2, 2.7, 3.2, 3.7], "epsilon_2": [0.0, 1.633, 6.363, 12.242, 15.832, 18.182, 17.779, 16.258]}, "notes_on_the_results": {"remarks": ["1 of the 6 melts showed Bragg peaks at first, and ended amorphous only when cooled again, faster.", "Cell 1 gave no response to a field. Its ε∞ was very uneven or far too large, as a level in the gap can make it, and is left out.", "Cell 3 gave no response to a field. Its Born charges missed their sum rule by over 0.1 e an atom, as a stalled run's can, and it is left out.", "Cell 3 gave no elastic constants. They came out unstable, which this method's noise can cause.", "Cell 4 gave no response to a field. The electrons didn't reach self-consistency.", "HSE06's highest filled and lowest empty levels at Γ, which may be a defect's, lie 0.54, 1.15, 0.75, 0.82 eV apart in the cells. It puts the six levels on each side of the gap 0.29 eV further apart, on average, than r²SCAN does.", "The cells' own indices are 4.813, 3.966, 4.442, 4.540, and those cells' mean density is 5.564 g/cm³.", "These cells' mean spectrum absorbs at the index's wavelength (α is about 20,000 cm⁻¹), so that figure is the real part."]}, "run_times": ["melt and quench on a learned NEP in LAMMPS, and an anneal on PET-MAD-S 1.6, 6 runs (98 to 102 atoms): 1,080 to 1,326 s each on 4 vCPUs (AMD EPYC).", "r²SCAN+rVV10 relaxation in VASP, 6 runs (98 to 102 atoms): 431 to 912 s each on 16 vCPUs (AMD EPYC, Intel Xeon).", "r²SCAN response to a field in VASP, 3 runs (98 to 102 atoms): 1,138 to 4,802 s each on 16 vCPUs (AMD EPYC, Intel Xeon).", "r²SCAN+rVV10 force constants in VASP, 2 runs (98 to 102 atoms): 400 to 585 s each on 16 vCPUs (AMD EPYC, Intel Xeon).", "r²SCAN+rVV10 elastic constants in VASP, 5 runs (98 to 102 atoms): 601 to 1,098 s each on 16 vCPUs (AMD EPYC, Intel Xeon).", "HSE06 levels in VASP, 4 runs (98 to 102 atoms): 137 to 246 s each on 16 vCPUs (AMD EPYC, Intel Xeon).", "r²SCAN optical spectrum in VASP, 4 runs (98 to 102 atoms): 385 to 674 s each on 16 vCPUs (AMD EPYC, Intel Xeon).", "r²SCAN+rVV10 elastic constants in VASP, with no result: 808 s on 16 vCPUs (Intel Xeon).", "r²SCAN response to a field in VASP, with no result: 8,753 s on 16 vCPUs (AMD EPYC)."]}